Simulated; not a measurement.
{"formula": "RbMnScTe3", "space_group": "Cmcm", "property": "magnetocrystalline anisotropy and orbital moments", "method": {"name": "r²SCAN with spin–orbit coupling, in the projected form, by second variation", "program": "dft", "known_error": "On insulators with first-row d³ or high-spin d⁵ ions in our tests, it missed the measured anisotropy by up to 0.35 meV per magnetic atom. On eight of those in the DFT code, second variation missed by up to 0.13 meV, which was half of that crystal's measured value, and gave the wrong sign for one with a tiny anisotropy. r²SCAN has no unique form for spins that can tilt. On 60 random magnets with small cells, in the DFT code but with older PAW data and coarser k-meshes, the spin–orbit part in its multicollinear form, which we trust less, differed from the projected form's by a median of 21%, and had the other sign for 6. In the projected form, second variation came within 10% of self-consistent runs for 56 of the 58 of those that had both."}, "notes": ["In the calculated order, spins are opposed in all of the Mn–Mn pairs at 4.27 Å and in none at 5.76 Å. The real crystal's pattern can be another.", "The anisotropy is for 0 K, and includes the dipolar energy. We haven't tested the orbital moments against measurements.", "The remaining notes are on the crystal's structure and ground state.", "Without a U, the gap in r²SCAN+rVV10 of a compound with moments on an open d shell can be several times too narrow.", "With spin–orbit coupling a gap in r²SCAN+rVV10 is usually too narrow, so it needn't be nearer the real one than the gap without.", "r²SCAN+rVV10 can choose the wrong magnetic order, or give one to a crystal that really has none."], "caution": "The crystal's structure or ground state is in some doubt; see the notes after the results.", "structure": {"cell": {"a": 4.269, "b": 16.026, "c": 11.262}, "sites": [["Rb", "4c", 0, 0.2513, 0.25], ["Mn", "4c", 0, 0.5384, 0.25], ["Sc", "4a", 0, 0, 0], ["Te", "4c", 0, 0.9354, 0.25], ["Te", "8f", 0, 0.376, 0.5475]], "relaxed_in": "r²SCAN+rVV10", "starting_structure": "a calculated one from the Alexandria database"}, "values": {"anisotropy_constant_MJ_per_m3": 0.16, "anisotropy_energy_meV_per_magnetic_atom": 0.19, "easy_axis": "b", "hard_axis": "c", "direction_is_clear_of_the_known_error": false, "orbital_moments_μB": {"spins along b": {"Mn": 0.042}, "spins along a": {"Mn": 0.041}}}, "ground_state": {"method": "r²SCAN+rVV10", "program": "dft", "energy_above_hull_meV_per_atom": 0, "magnetic_order": "antiferromagnetic"}, "notes_on_the_results": {"notes": ["Spin–orbit coupling is added to the collinear state by second variation. In r²SCAN the spin moments within atomic spheres are Mn ±4.19 μB. Without spin–orbit coupling, and on a rough k-mesh, the gap is about 1.4 eV.", "The easiest direction comes out as b. Spins along a cost 0.191 meV per magnetic atom more, and along c, the hardest, 0.769. The barrier between the first two is K = 0.159 MJ/m³. In our tests on insulators semilocal functionals have missed by as much as this K, so which direction is easiest is in some doubt. The order has less symmetry than the crystal, and this is for the domain whose spins are reversed by the shortest step along [1 −1 0] and kept by that along [110].", "In meV per magnetic atom, the energy along a less that along b is made of +0.150 from spin–orbit coupling in second variation and +0.042 from the dipolar fields between the atoms (without a sample's shape). Half the change in each element's spin–orbit energy is Rb +0.000, Mn +0.085, Sc +0.007, Te +0.050. That splits what two elements cause together equally between them, and would add up to the first part if second order were exact.", "Orbital moments are means over a site's atoms, projected on orthogonalised (Löwdin) atomic orbitals, in second variation, and positive where parallel to the atom's spin.", "The dipolar part is summed over the spin density of the run without spin–orbit coupling. It leaves out each atom's field on itself, taking an atom to be all the points that lie nearest to it. With touching spheres as the atoms, it would be +0.041 meV per magnetic atom, in place of +0.042.", "In its projected form, r²SCAN sees the spin density only along the direction that is being tested, so a tilt of the spins away from that direction has no exchange field.", "The finest k-mesh has 96 points, with a smearing of 0.05 eV. The directions are compared by their free energies at that smearing. The PAW data and the cutoff, of 528 eV, are the defaults of the DFT code.", "The remaining notes are on the crystal's structure and ground state.", "The ground state's band edges weren't searched for again with spin–orbit coupling, so its gap with that may be too wide."]}, "run_times": {"this_property": ["r²SCAN single point (24 atoms, 12 k-points, spin-polarised): 25 s on 8 vCPUs (Intel Xeon).", "NumPy and SciPy, dipolar sum over the spin density: 19 s on 8 vCPUs (Intel Xeon).", "r²SCAN single point with force-theorem magnetic anisotropy, continued from the converged state, 2 runs (24 atoms, 12 k-points, spin-polarised): 77 s and 3.6 min (96-point k-mesh for the non-self-consistent bands) on 8 vCPUs (Intel Xeon).", "Together these used 45 vCPU-minutes."]}}